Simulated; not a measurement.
{"formula": "Rb2HgCdF6", "space_group": "Fm-3m", "property": "Bader charges", "method": {"name": "r²SCAN, with Bader's analysis of the density", "program": "our DFT code", "known_error": "In our tests on over 100 crystals, our DFT code's and VASP's mean charges of an element differed by 0.01 e in the median, and by about 0.3 e at most, in perchlorates, where our DFT code's match a calculation with all the electrons."}, "notes": ["A Bader charge is not an oxidation state: in a salt it's usually smaller, and in an alloy it also counts how the atoms share the space.", "Our own script averages the atoms' charges, and gives any maximum of the density on a bond between two like atoms of a non-metal or metalloid to those atoms.", "The values leave out spin–orbit coupling.", "The remaining notes are on the crystal's structure and ground state.", "The gap of a halide in r²SCAN is typically 25 to 35% too narrow, by our tests."], "structure": {"cell": {"a": 8.956}, "sites": [["Rb", "8c", 0.25, 0.25, 0.25], ["Hg", "4a", 0, 0, 0], ["Cd", "4b", 0.5, 0.5, 0.5], ["F", "24e", 0.2543, 0, 0]], "relaxed_in": "r²SCAN", "starting_structure": "a calculated one from the Alexandria database"}, "values": {"mean_charges_e": {"Rb": 0.92, "Hg": 1.32, "Cd": 1.5, "F": -0.77}, "mean_basin_volumes_Å3": {"Rb": 26.5, "Hg": 17.4, "Cd": 13.7, "F": 15.9}}, "ground_state": {"method": "r²SCAN", "program": "our DFT code", "energy_above_hull_meV_per_atom": 7, "magnetic_order": "none"}, "run_times": {"this_property": ["Our DFT code, r²SCAN single point with Bader charges (10 atoms, 6×6×6 k-mesh): 4 s on 4 vCPUs (AMD EPYC)."]}}